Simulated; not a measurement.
{"formula": "SrRuO3", "space_group": "Pnma", "property": "surface energy and work function", "of": {"face": "(1 0 0)", "termination": "2 O, with Sr at 1.10 Å beneath it as cut"}, "method": {"name": "r²SCAN on a slab", "program": "dft", "known_error": "In our r²SCAN tests on four faces of Fe and Ni, work functions were 0.25 to 1.0 eV too low, and Fe's mean surface energy matched measurement; other magnets' are untested."}, "notes": ["The slab was started in the crystal's magnetic order, and no other was tried at the face.", "The surface stress is rough: in our test on one face of a metal, it went from 0.8 to 1.9 N/m with the mesh and the thickness.", "The moments are sizes, for each element's outermost atoms, however deep those lie. Each is within a sphere whose radius is about 0.4 of its atom's shortest bond, so a change in that bond at the face changes the value by that alone.", "The cut breaks 18.3 Sr–O (2.64 to 2.94 Å) and 9.1 Ru–O (1.99 Å) bonds per nm², besides 9.1 Sr–O (3.18 Å) contacts, for the two new faces together.", "The slab is bare and stoichiometric. A learned potential (PET-OMat) chose its cut and starting positions, from which r²SCAN relaxed it. A reconstruction may have been missed, and no other thickness was tried.", "The remaining notes are on the crystal's structure and ground state.", "Without a U, r²SCAN can turn an insulating oxide or halide with moments into a metal.", "r²SCAN can give a metal moments that are too large, or that the real one lacks, and can choose the wrong order."], "caution": "The crystal's structure or ground state is in some doubt; see the notes after the results.", "structure": {"cell": {"a": 5.543, "b": 7.848, "c": 5.579}, "sites": [["Sr", "4c", 0.0227, 0.25, 0.4968], ["Ru", "4a", 0, 0, 0], ["O", "4c", 0.4957, 0.25, 0.556], ["O", "8d", 0.2206, 0.5291, 0.7208]], "relaxed_in": "r²SCAN", "starting_structure": "a calculated one from the Materials Project", "slab": {"atoms": 40, "thickness_A": 11.1, "surface_cell": {"a": 5.58, "b": 7.85, "gamma": 90.0}}}, "values": {"surface_energy_J_per_m2": 1.34, "work_function_eV": 4.38, "tensile_surface_stress_averaged_over_directions_N_per_m": 0.1, "outer_atoms_move_out_from_slab_middle_A": {"O": -0.18}, "moment_within_spheres_of_topmost_atoms_μB": {"Ru": 1.06}, "their_moment_within_spheres_in_the_crystal_μB": {"Ru": 1.13}}, "measured": ["Measured on SrRuO3 (Pnma): work function 4.95 eV.", "Measured on SrRuO3 (Pnma): work function 5.3 eV."], "ground_state": {"method": "r²SCAN", "program": "dft", "energy_above_hull_meV_per_atom": 0, "magnetic_order": "ferromagnetic"}, "notes_on_the_results": {"notes": ["The remaining notes are on the crystal's structure and ground state.", "The ground state leaves out spin–orbit coupling, which is strong on Ru, and can change or remove the moments, and with them the order and any gap."]}, "run_times": {"this_property": ["The learned potential PET-OMat, first guess at the structure, which DFT may not use (20 atoms): 11 s on 4 vCPUs (AMD EPYC).", "The learned potential PET-OMat, screening and relaxations of candidate slabs, 4 runs (at most 96 atoms): from 48 s (1 face) to 6.1 min (12 faces) on 16 vCPUs (AMD EPYC), summing to 10 min.", "r²SCAN relaxation in a fixed cell, 3 runs (40 atoms, spin-polarised, cell with vacuum): from 19 min (49 k-points, 7 steps) to 24 min (35 k-points, 8 steps) on 16 vCPUs, summing to 65 min.", "r²SCAN single point, 6 runs (spin-polarised): from 56 s (20 atoms, 900 k-points) to 6.3 min (40 atoms, 100 k-points, cell with vacuum) on 16 vCPUs, summing to 20 min.", "Together these used 25 vCPU-hours.", "These runs were for 3 cuts of its faces together."]}}